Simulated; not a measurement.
{"material": "amorphous SiO₂/largely crystalline HfO₂ with an oxide layer of 75% Al and 25% Pb", "family": "dipole layers between amorphous silica and largely crystalline hafnia", "design": {"dopant": "Pb", "codopant": "Al", "share": 75}, "added_cations_1e14_per_cm2": {"Al": 5.44, "Pb": 1.81}, "method": "Learned potentials made this structure. NEP89 quenched the two films, and PET-MAD relaxed them, and then, with every mass set to 25 u, melted the middle of the stack at 5000 K, held it at 3200 K for 4.5 ps, cooled it to 1400 K in 9 ps and then to 100 K, and relaxed it. r²SCAN at 500 eV (PAW, Γ point, dipole correction) then relaxed it for up to 12 steps, towards 0.12 eV/Å. Atoms tagged 0 stayed where the potentials put them, and those tagged 2 moved as one body. The undoped stacks' and crystalline oxides' values were calculated beforehand in the DFT code, with the same PAW files. A threshold shift is the vacuum step of a blank, which is the same stack with a layer of HfO₂, less this stack's.", "check_against_measurements": "This method missed its check: for six elements, differences between mean shifts were 0.32 V off, where 0.25 was allowed and predicting no change gives 0.44. That supports a large change's direction, and not its size. The other quantities are unchecked. Measured with Al alone, in other stacks: +40 mV for each 10¹⁴/cm² (Suarez-Segovia et al., IEEE Electron Device Letters), and +0.12 V for 0.56 nm of its oxide (Zheng et al., IEEE Transactions on Electron Devices, 2022). No measured shift was compared for Pb.", "limits": "There is no silicon channel, gate metal or fixed charge, and the layer was put at the interface by hand. The potentials have no explicit long-range electrostatics. PET-MAD's energies favour large dipoles more than r²SCAN's do, so it probably exaggerates differences between layers. The slab's free faces can set its gap. The melt's height is fixed by an assumed volume for each oxide, which the added thickness mostly repeats.", "note": "This is one small glass. Its step scatters from glass to glass by 0.6 to 1.2 V, depending on the layer, so only the mean of many is a prediction. A state's shares are as the DFT code divides it among the atoms, and another division would give other shares.", "zero_of_the_shifts": "The blank only adds HfO₂ to HfO₂, which should shift nothing, yet its vacuum step lies 0.26 ± 0.05 V from that of the stack with no layer, for an unknown cause. So the zero of these shifts is unsure by about that much, and those from the blank were mostly more negative than the measured ones. This layer's mean shift is negative from the blank and positive from the stack with no layer, so the calculation doesn't show which way it moves a threshold.", "threshold_shift_of_all_cells_V": {"mean": -0.208, "standard_error": 0.081, "cells": 128, "mean_from_the_stack_with_no_layer": 0.057}, "r2SCAN": {"vacuum_step_hafnia_less_silica_eV": -2.042, "slab_gap_eV": 4.055, "highest_filled_state_shares": {"Si": 0.02, "O": 0.95, "Hf": 0.0, "Al": 0.02, "Pb": 0.01}, "lowest_empty_state_shares": {"Si": 0.0, "O": 0.4, "Hf": 0.6, "Al": 0.0, "Pb": 0.0}, "threshold_shift_V": 1.421, "largest_force_left_eV_per_angstrom": 0.118, "dopants": {"Al": {"effective_coordination_number": 4.0, "oxygen_bond_angstrom": 1.781, "share_of_its_oxygens_on_Si": 0.7, "share_of_its_oxygens_on_Hf": 0.3}, "Pb": {"effective_coordination_number": 4.62, "oxygen_bond_angstrom": 2.491, "share_of_its_oxygens_on_Si": 0.5, "share_of_its_oxygens_on_Hf": 0.4}}, "Si_O_Si_bridges": 39, "oxygens_on_one_Si": 18, "O_O_bonds": 0}, "structure_from_the_learned_potentials": {"cell_angstrom": [10.5, 10.5, 29.0], "elements": "Si O O Si Si O O O O Si O O O Si O Si O Si O O O O Si O Si Si Si Si O O Si O O O Si Si Si Si O O O O Si O O O Si O O O O O O O O Si O O O O O O O O O Si O Si O Si O Si O O O Hf O O Hf O Hf Hf Hf O O Hf Hf O Hf O O O Hf O Hf O O O O O Hf Hf O O Hf O Hf O O O O O O Hf Hf O O Hf O O O O O Hf O Hf O O O Hf O Hf O O O Hf Hf O O Hf O O O O O O O O O Al O Pb O Al Al O Al Al O Al Pb O O", "tags": "0111101011101010110111000111001100110100100001010011111111011110001000012122112121212112222112111121222122111121111221221211222222122112121121211111111111111111111", "positions_angstrom": [[6.169, 8.598, 8.512], [10.227, 0.545, 12.058], [9.909, 3.146, 9.797], [8.679, 0.658, 11.448], [9.292, 4.694, 15.012], [3.147, 6.063, 6.753], [5.774, 4.11, 13.141], [7.966, 6.501, 6.01], [5.751, 8.373, 10.1], [5.01, 8.436, 16.39], [2.552, 3.862, 16.634], [3.481, 0.656, 8.173], [8.616, 6.134, 15.229], [1.668, 5.991, 7.444], [6.306, 8.114, 12.748], [1.436, 3.488, 6.144], [1.531, 10.233, 13.822], [1.22, 0.853, 12.698], [7.749, 8.847, 8.704], [0.286, 4.589, 14.437], [4.83, 1.243, 10.217], [1.736, 7.147, 11.45], [9.06, 3.06, 6.49], [9.16, 4.525, 7.134], [2.323, 1.757, 8.361], [9.97, 4.276, 10.97], [4.213, 4.43, 12.791], [0.851, 6.951, 10.154], [2.502, 4.258, 5.131], [5.231, 5.897, 5.353], [8.845, 7.857, 9.432], [7.855, 1.77, 12.301], [0.892, 1.212, 8.882], [1.892, 6.64, 8.923], [6.913, 8.392, 11.299], [3.319, 2.493, 16.915], [6.396, 6.218, 6.497], [2.79, 7.248, 12.66], [6.425, 4.864, 7.434], [9.197, 1.808, 7.523], [8.172, 3.655, 14.369], [5.918, 7.503, 7.353], [6.14, 3.351, 6.857], [2.119, 2.193, 6.808], [5.834, 2.175, 7.927], [2.827, 2.777, 9.484], [3.899, 4.96, 5.781], [3.581, 8.652, 12.5], [10.445, 3.09, 5.55], [4.702, 3.563, 6.108], [1.976, 7.381, 14.064], [2.443, 1.202, 11.654], [10.363, 5.693, 10.327], [0.784, 3.996, 11.926], [3.894, 6.015, 12.545], [3.54, 2.11, 10.796], [8.58, 4.346, 11.763], [8.856, 0.801, 9.854], [7.493, 2.953, 5.975], [4.018, 3.423, 11.538], [8.041, 7.348, 10.76], [10.367, 8.262, 9.903], [1.016, 2.174, 13.668], [9.209, 6.753, 8.341], [0.376, 6.528, 6.523], [5.028, 0.92, 8.592], [7.789, 9.795, 11.562], [9.854, 1.72, 9.006], [5.696, 10.062, 8.092], [9.309, 6.097, 6.893], [1.32, 4.409, 7.504], [1.295, 3.773, 13.438], [7.462, 10.006, 22.051], [5.714, 0.886, 20.156], [2.208, 2.271, 23.817], [5.712, 3.642, 22.341], [5.77, 6.074, 19.869], [9.118, 3.946, 16.484], [3.964, 6.226, 23.444], [2.166, 6.107, 19.941], [2.212, 3.641, 22.344], [5.908, 9.891, 18.753], [9.211, 8.892, 22.344], [3.987, 10.489, 18.682], [5.715, 5.08, 23.868], [7.315, 2.104, 19.808], [0.423, 7.208, 19.739], [7.461, 7.48, 21.86], [0.464, 6.227, 23.444], [0.459, 7.479, 21.86], [9.212, 7.522, 23.817], [5.695, 8.559, 20.231], [1.995, 9.956, 18.498], [5.714, 10.331, 23.867], [1.998, 4.699, 18.393], [0.082, 0.49, 18.68], [0.351, 5.833, 18.114], [9.182, 3.105, 20.157], [2.209, 7.521, 23.819], [7.424, 8.476, 18.22], [2.211, 8.891, 22.345], [7.464, 6.227, 23.443], [3.957, 7.479, 21.861], [7.436, 3.235, 18.136], [0.462, 0.978, 23.442], [0.462, 10.005, 22.054], [0.67, 2.052, 19.781], [4.052, 8.668, 15.085], [2.31, 8.579, 20.044], [2.15, 0.754, 20.265], [0.458, 2.229, 21.858], [4.528, 2.8, 18.025], [9.18, 5.969, 20.007], [9.241, 4.532, 18.508], [7.512, 7.175, 19.761], [9.212, 10.33, 23.867], [3.956, 2.229, 21.858], [5.706, 4.594, 18.403], [0.464, 4.756, 22.054], [2.213, 10.33, 23.868], [2.326, 3.374, 20.071], [5.709, 2.272, 23.813], [0.423, 8.5, 18.237], [3.963, 7.114, 19.68], [2.215, 5.079, 23.869], [3.962, 0.978, 23.442], [9.209, 2.272, 23.813], [3.962, 4.755, 22.054], [5.71, 7.522, 23.816], [9.212, 3.643, 22.342], [6.871, 1.662, 15.682], [7.463, 0.978, 23.44], [3.961, 10.005, 22.054], [7.749, 0.47, 18.752], [3.921, 5.518, 18.273], [5.712, 8.893, 22.343], [3.872, 1.742, 19.779], [7.458, 2.231, 21.857], [5.735, 3.434, 20.171], [9.17, 9.581, 18.131], [9.213, 5.081, 23.867], [9.186, 8.574, 20.193], [7.463, 4.758, 22.052], [6.25, 4.588, 16.306], [3.873, 1.662, 15.679], [7.552, 5.87, 18.011], [6.121, 7.431, 15.875], [5.656, 9.951, 16.629], [1.936, 9.678, 16.43], [5.358, 0.823, 15.47], [9.273, 10.066, 16.255], [0.574, 1.024, 15.941], [4.41, 8.11, 17.87], [7.173, 6.136, 16.222], [7.415, 3.236, 16.13], [0.393, 3.369, 18.328], [4.961, 8.966, 13.447], [7.422, 3.486, 12.747], [2.869, 4.042, 13.71], [2.242, 8.937, 14.823], [7.917, 10.372, 14.306], [2.308, 1.607, 17.886], [5.592, 0.013, 13.947]]}, "structure_after_r2SCAN": {"cell_angstrom": [10.5, 10.5, 29.0], "elements": "Si O O Si Si O O O O Si O O O Si O Si O Si O O O O Si O Si Si Si Si O O Si O O O Si Si Si Si O O O O Si O O O Si O O O O O O O O Si O O O O O O O O O Si O Si O Si O Si O O O Hf O O Hf O Hf Hf Hf O O Hf Hf O Hf O O O Hf O Hf O O O O O Hf Hf O O Hf O Hf O O O O O O Hf Hf O O Hf O O O O O Hf O Hf O O O Hf O Hf O O O Hf Hf O O Hf O O O O O O O O O Al O Pb O Al Al O Al Al O Al Pb O O", "tags": "0111101011101010110111000111001100110100100001010011111111011110001000012122112121212112222112111121222122111121111221221211222222122112121121211111111111111111111", "positions_angstrom": [[6.169, 8.598, 8.512], [10.323, 0.374, 12.088], [9.912, 3.146, 9.791], [8.77, 0.539, 11.475], [9.489, 4.446, 15.082], [3.147, 6.063, 6.753], [5.887, 3.968, 13.194], [7.966, 6.501, 6.01], [5.78, 8.345, 10.108], [5.213, 8.092, 16.469], [2.889, 3.505, 16.736], [3.481, 0.656, 8.173], [8.827, 5.873, 15.373], [1.668, 5.991, 7.444], [6.414, 7.874, 12.717], [1.436, 3.488, 6.144], [1.653, 10.077, 13.877], [1.314, 0.691, 12.733], [7.749, 8.847, 8.704], [0.457, 4.413, 14.458], [4.859, 1.18, 10.216], [1.839, 7.136, 11.454], [9.06, 3.06, 6.49], [9.16, 4.525, 7.134], [2.323, 1.757, 8.361], [10.058, 4.211, 11.019], [4.328, 4.286, 12.818], [0.891, 6.93, 10.19], [2.502, 4.258, 5.131], [5.231, 5.897, 5.353], [8.866, 7.857, 9.418], [7.982, 1.639, 12.37], [0.892, 1.212, 8.882], [1.892, 6.64, 8.923], [6.964, 8.291, 11.282], [3.648, 2.135, 17.022], [6.396, 6.218, 6.497], [2.879, 7.114, 12.685], [6.425, 4.864, 7.434], [9.197, 1.808, 7.523], [8.334, 3.429, 14.459], [5.918, 7.503, 7.353], [6.14, 3.351, 6.857], [2.119, 2.193, 6.808], [5.834, 2.175, 7.927], [2.84, 2.733, 9.526], [3.899, 4.96, 5.781], [3.696, 8.525, 12.655], [10.445, 3.09, 5.55], [4.702, 3.563, 6.108], [2.073, 7.205, 14.097], [2.516, 1.095, 11.684], [10.435, 5.655, 10.42], [0.898, 3.844, 11.925], [3.958, 5.864, 12.561], [3.577, 2.033, 10.808], [8.709, 4.243, 11.884], [8.918, 0.761, 9.89], [7.493, 2.953, 5.975], [4.13, 3.32, 11.544], [8.073, 7.262, 10.707], [10.387, 8.23, 9.936], [1.094, 2.01, 13.702], [9.209, 6.753, 8.341], [0.376, 6.528, 6.523], [5.028, 0.92, 8.592], [7.866, 9.678, 11.59], [9.854, 1.72, 9.006], [5.696, 10.062, 8.092], [9.309, 6.097, 6.893], [1.32, 4.409, 7.504], [1.422, 3.594, 13.43], [7.815, 9.58, 22.146], [6.064, 0.499, 20.236], [2.561, 1.844, 23.911], [6.066, 3.216, 22.436], [6.103, 5.693, 19.986], [9.416, 3.638, 16.538], [4.317, 5.799, 23.539], [2.489, 5.714, 20.058], [2.565, 3.214, 22.438], [6.258, 9.514, 18.845], [9.564, 8.466, 22.438], [4.327, 10.111, 18.78], [6.068, 4.654, 23.962], [7.671, 1.712, 19.892], [0.758, 6.832, 19.822], [7.814, 7.054, 21.954], [0.817, 5.801, 23.539], [0.812, 7.053, 21.954], [9.565, 7.096, 23.912], [6.041, 8.169, 20.311], [2.336, 9.582, 18.557], [6.067, 9.904, 23.961], [2.326, 4.321, 18.505], [0.415, 0.111, 18.759], [0.688, 5.462, 18.216], [9.527, 2.712, 20.253], [2.562, 7.094, 23.914], [7.769, 8.092, 18.29], [2.564, 8.465, 22.44], [7.817, 5.801, 23.538], [4.31, 7.053, 21.955], [7.776, 2.852, 18.225], [0.815, 0.552, 23.536], [0.815, 9.579, 22.148], [1.005, 1.664, 19.861], [4.257, 8.371, 15.17], [2.638, 8.19, 20.14], [2.484, 0.36, 20.34], [0.811, 1.802, 21.952], [4.856, 2.426, 18.138], [9.512, 5.573, 20.097], [9.576, 4.16, 18.588], [7.849, 6.796, 19.847], [9.565, 9.904, 23.962], [4.308, 1.802, 21.952], [6.03, 4.212, 18.536], [0.817, 4.33, 22.149], [2.566, 9.903, 23.962], [2.665, 2.98, 20.174], [6.062, 1.846, 23.907], [0.768, 8.126, 18.313], [4.282, 6.725, 19.776], [2.568, 4.653, 23.963], [4.316, 0.552, 23.537], [9.562, 1.846, 23.908], [4.315, 4.329, 22.148], [6.063, 7.095, 23.91], [9.565, 3.216, 22.436], [7.194, 1.316, 15.804], [7.816, 0.552, 23.535], [4.314, 9.578, 22.148], [8.1, 0.076, 18.849], [4.249, 5.133, 18.407], [6.064, 8.466, 22.437], [4.21, 1.341, 19.874], [7.811, 1.805, 21.951], [6.095, 3.037, 20.279], [9.512, 9.211, 18.169], [9.566, 4.654, 23.962], [9.53, 8.177, 20.282], [7.816, 4.331, 22.146], [6.529, 4.23, 16.454], [4.202, 1.314, 15.784], [7.858, 5.502, 18.124], [6.291, 7.045, 15.978], [5.936, 9.574, 16.732], [2.192, 9.438, 16.47], [5.686, 0.476, 15.599], [9.579, 9.769, 16.321], [0.828, 0.789, 16.024], [4.609, 7.745, 17.946], [7.396, 5.807, 16.359], [7.713, 2.904, 16.233], [0.718, 2.994, 18.412], [5.151, 8.704, 13.538], [7.549, 3.348, 12.831], [2.994, 3.844, 13.727], [2.443, 8.749, 14.828], [8.232, 10.111, 14.326], [2.641, 1.25, 17.994], [5.895, -0.315, 14.074]]}, "run_times": ["melt and quench of 2 cells with the learned potential PET-MAD, 64 runs (163 atoms): 2,264 to 5,360 s each on 4 vCPUs (AMD EPYC, Intel Xeon).", "r²SCAN relaxation, 128 runs (163 atoms): 98 to 851 s each on 16 vCPUs (AMD EPYC, Intel Xeon).", "HSE06 single point, 4 runs (163 atoms): 408 to 839 s each on 16 vCPUs (AMD EPYC, Intel Xeon)."]}